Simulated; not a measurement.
{"series": "Responses to fields and strains: Fluorite oxides with 2 Nd on cation sites and 1 anion vacancy, in a cell of 32 formula units, as a (001) film at -2% strain", "what_changes": "the host", "about": "These values are gathered from the members' own records, and the series may have further members that aren't given here. A pair of members is compared in the methods that have both. The methods disagree on it if two put it in opposite orders, each by more than any stated margin, and it's otherwise too close to tell if one is within that margin. Signs are counted likewise. A percentage is null where the mean size is within the margin. Agreement between methods doesn't show that they're right.", "quantities": [{"quantity": "the polar phase's static permittivity normal to the film", "methods_and_checks": ["DFT, for one domain at 0 K, from structures that the learned potential PET-MAD proposed. Each functional has its own relaxations. Against measurements, the static permittivity of stress-free cells in r²SCAN+rVV10 had errors of −31 to +145% (8 values) in HfO2 and its alloys and −11 to +27% (6 values) in ZrO2 and its alloys."], "members": [{"member": "HfO2", "r²SCAN+rVV10": 22.8, "r²SCAN": 22.9, "PBEsol": 23.3, "LDA": 22.3}, {"member": "ZrO2", "r²SCAN+rVV10": 29.9, "r²SCAN": 29.5, "PBEsol": 29.9, "LDA": 29.6}], "agreement": {"margin": 0.3, "all methods": {"on_each_member's_sign": {"agree": 2, "disagree": 0}, "on_each_pair's_order": {"agree": 1, "disagree": 0}}, "r²SCAN against r²SCAN+rVV10": {"on_each_member's_sign": {"agree": 2, "disagree": 0}, "on_each_pair's_order": {"agree": 1, "disagree": 0}, "mean_difference": -0.15, "mean_absolute_difference_as_percent_of_the_mean_size": 0.9, "mean_absolute_difference_in_changes_between_members_as_percent_of_their_mean_size": 7.0}, "PBEsol against r²SCAN+rVV10": {"on_each_member's_sign": {"agree": 2, "disagree": 0}, "on_each_pair's_order": {"agree": 1, "disagree": 0}, "mean_difference": 0.25, "mean_absolute_difference_as_percent_of_the_mean_size": 0.9, "mean_absolute_difference_in_changes_between_members_as_percent_of_their_mean_size": 7.0}, "LDA against r²SCAN+rVV10": {"on_each_member's_sign": {"agree": 2, "disagree": 0}, "on_each_pair's_order": {"agree": 1, "disagree": 0}, "mean_difference": -0.4, "mean_absolute_difference_as_percent_of_the_mean_size": 1.5, "mean_absolute_difference_in_changes_between_members_as_percent_of_their_mean_size": 2.8}}}, {"quantity": "the polar phase's e33, in C/m²", "methods_and_checks": ["DFT, for one domain at 0 K, from structures that the learned potential PET-MAD proposed. Each functional has its own relaxations. Signs are for an axis along the polarisation, as counted from the fluorite structure. This quantity wasn't checked against measurements in HfO2 or ZrO2."], "members": [{"member": "HfO2", "r²SCAN+rVV10": -1.01, "r²SCAN": -0.82, "PBEsol": -0.95, "LDA": -1.15}, {"member": "ZrO2", "r²SCAN+rVV10": -1.26, "r²SCAN": -0.95, "PBEsol": -1.13, "LDA": -1.52}], "agreement": {"margin": 0.015, "all methods": {"on_each_member's_sign": {"agree": 2, "disagree": 0}, "on_each_pair's_order": {"agree": 1, "disagree": 0}}, "r²SCAN against r²SCAN+rVV10": {"on_each_member's_sign": {"agree": 2, "disagree": 0}, "on_each_pair's_order": {"agree": 1, "disagree": 0}, "mean_difference": 0.25, "mean_absolute_difference_as_percent_of_the_mean_size": 22.0, "mean_absolute_difference_in_changes_between_members_as_percent_of_their_mean_size": 48.0}, "PBEsol against r²SCAN+rVV10": {"on_each_member's_sign": {"agree": 2, "disagree": 0}, "on_each_pair's_order": {"agree": 1, "disagree": 0}, "mean_difference": 0.095, "mean_absolute_difference_as_percent_of_the_mean_size": 8.4, "mean_absolute_difference_in_changes_between_members_as_percent_of_their_mean_size": 28.0}, "LDA against r²SCAN+rVV10": {"on_each_member's_sign": {"agree": 2, "disagree": 0}, "on_each_pair's_order": {"agree": 1, "disagree": 0}, "mean_difference": -0.2, "mean_absolute_difference_as_percent_of_the_mean_size": 17.6, "mean_absolute_difference_in_changes_between_members_as_percent_of_their_mean_size": 48.0}}}, {"quantity": "the polar phase's d33 with its plane clamped, in pm/V", "methods_and_checks": ["DFT, for one domain at 0 K, from structures that the learned potential PET-MAD proposed. Each functional has its own relaxations. Signs are for an axis along the polarisation, as counted from the fluorite structure. This quantity wasn't checked against measurements in HfO2 or ZrO2."], "members": [{"member": "HfO2", "r²SCAN+rVV10": -2.57, "r²SCAN": -2.08, "PBEsol": -2.48, "LDA": -2.9}, {"member": "ZrO2", "r²SCAN+rVV10": -3.53, "r²SCAN": -2.6, "PBEsol": -3.17, "LDA": -4.08}], "agreement": {"margin": 0.05, "all methods": {"on_each_member's_sign": {"agree": 2, "disagree": 0}, "on_each_pair's_order": {"agree": 1, "disagree": 0}}, "r²SCAN against r²SCAN+rVV10": {"on_each_member's_sign": {"agree": 2, "disagree": 0}, "on_each_pair's_order": {"agree": 1, "disagree": 0}, "mean_difference": 0.71, "mean_absolute_difference_as_percent_of_the_mean_size": 23.3, "mean_absolute_difference_in_changes_between_members_as_percent_of_their_mean_size": 45.8}, "PBEsol against r²SCAN+rVV10": {"on_each_member's_sign": {"agree": 2, "disagree": 0}, "on_each_pair's_order": {"agree": 1, "disagree": 0}, "mean_difference": 0.225, "mean_absolute_difference_as_percent_of_the_mean_size": 7.4, "mean_absolute_difference_in_changes_between_members_as_percent_of_their_mean_size": 28.1}, "LDA against r²SCAN+rVV10": {"on_each_member's_sign": {"agree": 2, "disagree": 0}, "on_each_pair's_order": {"agree": 1, "disagree": 0}, "mean_difference": -0.44, "mean_absolute_difference_as_percent_of_the_mean_size": 14.4, "mean_absolute_difference_in_changes_between_members_as_percent_of_their_mean_size": 22.9}}}, {"quantity": "the monoclinic phase's static permittivity normal to the film, with its long axis (when stress-free) along the film's normal and its twofold axis in the film's plane", "methods_and_checks": ["DFT, for one domain at 0 K, from structures that the learned potential PET-MAD proposed. Each functional has its own relaxations. Against measurements, the static permittivity of stress-free cells in r²SCAN+rVV10 had errors of −31 to +145% (8 values) in HfO2 and its alloys and −11 to +27% (6 values) in ZrO2 and its alloys."], "members": [{"member": "HfO2", "r²SCAN+rVV10": 15.0, "r²SCAN": 15.2, "PBEsol": 15.5, "LDA": 14.8}, {"member": "ZrO2", "r²SCAN+rVV10": 16.8, "r²SCAN": 16.9, "PBEsol": 17.1, "LDA": 16.3}], "agreement": {"margin": 0.2, "all methods": {"on_each_member's_sign": {"agree": 2, "disagree": 0}, "on_each_pair's_order": {"agree": 1, "disagree": 0}}, "r²SCAN against r²SCAN+rVV10": {"on_each_member's_sign": {"agree": 2, "disagree": 0}, "on_each_pair's_order": {"agree": 1, "disagree": 0}, "mean_difference": 0.15, "mean_absolute_difference_as_percent_of_the_mean_size": 0.9, "mean_absolute_difference_in_changes_between_members_as_percent_of_their_mean_size": 5.6}, "PBEsol against r²SCAN+rVV10": {"on_each_member's_sign": {"agree": 2, "disagree": 0}, "on_each_pair's_order": {"agree": 1, "disagree": 0}, "mean_difference": 0.4, "mean_absolute_difference_as_percent_of_the_mean_size": 2.5, "mean_absolute_difference_in_changes_between_members_as_percent_of_their_mean_size": 11.1}, "LDA against r²SCAN+rVV10": {"on_each_member's_sign": {"agree": 2, "disagree": 0}, "on_each_pair's_order": {"agree": 1, "disagree": 0}, "mean_difference": -0.35, "mean_absolute_difference_as_percent_of_the_mean_size": 2.2, "mean_absolute_difference_in_changes_between_members_as_percent_of_their_mean_size": 16.7}}}]}